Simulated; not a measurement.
{"series": "Capture at the (+1/0) level of Sn_Ge in germanium, alone and with a neighbouring defect", "what_changes": "the neighbour", "about": "These values are gathered from the members' own records, and the series may have further members that aren't given here. A pair of members is compared in the methods that have both. The methods disagree on it if two put it in opposite orders, each by more than any stated margin, and it's otherwise too close to tell if one is within that margin. Signs are counted likewise. A percentage is null where the mean size is within the margin. Agreement between methods doesn't show that they're right.", "quantities": [{"quantity": "the level above the valence band, in eV", "methods_and_checks": ["DFT, in supercells of 120 to 224 sites, with the screened hybrid HSE06, r²SCAN with 1/ε∞ of exact exchange (DD-r²SCAN), the middle-range hybrid HISS and plain r²SCAN. Each has its own band edges and its own curves, along the line between the two charges' minima. A small v is a vacancy. HSE06's levels passed their lab check, missing 55 measured ones, mostly in Si, Ge and GaN, by 0.13 eV on average (10% of the gap), while HISS's and r²SCAN's failed it. HSE06's differences within a host missed by 0.14 eV, nearly their own mean size, its only three in oxides were about 0.4 eV too shallow, and no gate oxide or silicon nitride was checked."], "members": [{"member": "N_Ge–Sn_Ge", "DD-r²SCAN": 0.26, "HISS": 0.59, "r²SCAN": 0.11}, {"member": "S_Ge–Sn_Ge", "note": "Its own record has further notes. In S_Ge–Sn_Ge(0), S has left its site.", "HSE06": 0.46, "DD-r²SCAN": 0.45, "HISS": 0.61}]}, {"quantity": "the mean of the two charges' relaxation energies, in eV", "methods_and_checks": ["DFT, in supercells of 120 to 224 sites, with the screened hybrid HSE06, r²SCAN with 1/ε∞ of exact exchange (DD-r²SCAN), the middle-range hybrid HISS and plain r²SCAN. Each has its own band edges and its own curves, along the line between the two charges' minima. A small v is a vacancy. These missed their lab check: 20 in HSE06, mostly in GaN, were too large by 0.17 eV on average (53% of their mean), as an offset and not a factor, though changes within a host were good to 28%."], "members": [{"member": "N_Ge–Sn_Ge"}, {"member": "S_Ge–Sn_Ge", "note": "Its own record has further notes. In S_Ge–Sn_Ge(0), S has left its site. HSE06's and DD-r²SCAN's rest on an extended curve."}]}, {"quantity": "the classical barrier to capturing a hole, in eV, where the level is in the gap and the curves give one under 2.5", "methods_and_checks": ["DFT, in supercells of 120 to 224 sites, with the screened hybrid HSE06, r²SCAN with 1/ε∞ of exact exchange (DD-r²SCAN), the middle-range hybrid HISS and plain r²SCAN. Each has its own band edges and its own curves, along the line between the two charges' minima. A small v is a vacancy. These missed their lab check: half of 16 in HSE06 were 0.12 to 2.3 eV where the measured activation energy is under 0.09, so a high one doesn't show that the real capture is slow."], "members": [{"member": "N_Ge–Sn_Ge", "r²SCAN": 0.05}, {"member": "S_Ge–Sn_Ge", "note": "Its own record has further notes. In S_Ge–Sn_Ge(0), S has left its site.", "HSE06": 0.05, "HISS": 0.0}]}]}